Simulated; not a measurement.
{"fragment": "CHCHC", "formula": "C3H2", "face": "Mo₅Si₃(110)", "about": "Part of a network of reactions for the thermal atomic layer deposition of Mo5Si3 on itself. The slab was cut from the crystal at rev-vdW-DF2's lattice (a = 9.661, c = 4.905 Å), and is 6.8 Å thick, with its lowest 39% of atoms held and Si outermost. In rev-vdW-DF2 it had the lowest surface energy of 18 endings of 3 low-index faces that aren't polar, each in its smallest cell, at chemical potentials midway between those of the film's equilibria with its two neighbouring solids. In rev-vdW-DF2's tests of this slab with Cl, CO and an adatom, a finer k-mesh than the energies' moved an energy of adsorption by up to 0.01 eV (0.7%), a wider cell (where the site was the same) by 0.010 eV (0.5%), and more held layers by 0.11 eV (5.8%), where the percentages are of those energies' mean size.", "method": "Plane-wave PAW DFT. rev-vdW-DF2 made the structures and vibrations, from starts that learned potentials proposed, and r²SCAN+rVV10, optB88-vdW and RPBE are single points on those structures. optB88-vdW is close kin to rev-vdW-DF2, so their agreement shows little, and RPBE has no dispersion, so it binds large fragments too weakly. A star marks what is adsorbed. Each fragment is alone in its cell on a clean face, where a film that grows is crowded and rough. Energies are electronic, with no zero-point energy unless they say so. The slab is Mo30Si24, with its lowest 21 atoms held, in a cell of 1.01 nm² by 22.5 Å, with a dipole correction. Its k-mesh is 2×2 shifted for structures and 3×3 for energies, which are extrapolated from a Gaussian smearing of 0.2 eV. Each energy had a search for lower electronic states. rev-vdW-DF2's also tested for a magnet, and the other methods have spin only where it found one. Free molecules and solids were relaxed in rev-vdW-DF2 too, in cells and meshes of their own, and each method has one cutoff for them and the slab. Atoms count as bonded within 1.22 times the sum of their covalent radii plus 0.1 Å, and hollows of different stacking aren't told apart. Wavenumbers are with the slab held still, so by the reduced mass the stretch of a bond to one of its atoms is too low, by up to about half where that atom is much the lighter.", "search": "The learned potential PET-MAD relaxed 112 starts, which were made by docking it at random sites. It then tried 64 changes to the lowest. Another learned potential relaxed 144 more starts. DFT relaxed 5 of the proposed structures.", "known_errors": ["Against 9 binding energies of H, O and small molecules on Ru, Rh and Ir, derived from measurements, the mean absolute error was 0.33 eV (29% of the mean size) in rev-vdW-DF2, 0.49 (43%) in r²SCAN+rVV10, 0.33 (29%) in optB88-vdW and 0.29 (25%) in RPBE. In rev-vdW-DF2, all of them were too strong. RPBE's error is mostly that of NH₃ and two alkanes, which it binds too weakly or not at all. In rev-vdW-DF2, 7 differences between them of over 0.2 eV (0.61 on average) were 25% off, and 100% had the right sign. So rev-vdW-DF2 missed our pass mark (0.2 eV and 25%, with differences under 50% off and 85% right in sign). Trends between faces are barely tested. No measured case had a halogen, a precursor or a large ligand, or was on Mo or a compound.", "A random 75 early fragments were searched again, about three times as hard and from another seed. In rev-vdW-DF2 that found a state over 0.1 eV lower (3% of a mean formation energy) in 6 of them, by at most 0.8 eV. The larger ones among them had had about 50 to 65 starts on PET-MAD, where later ones have 112."], "first_starts_that_became_something_else_on_PET-MAD": {"cyclo[CCHCH]*": 8}, "formation_energy_eV": {"reaction": "3 CH4(g) → CHCHC* + 5 H2(g)", "rev-vdW-DF2": 3.61, "r²SCAN+rVV10": 4.02, "optB88-vdW": 3.65, "RPBE": 4.63, "range": "1.02 eV, 26% of their mean size (0.41 eV without RPBE)", "signs": "agree"}, "in_rev-vdW-DF2": {"bonded": "C to 2 Mo and 1 Si; C to 1 Mo; C to 1 Mo and 1 Si", "bonds_to_the_slab_Å": {"C1–Si(s)": [1.87], "C1–Mo(s)": [2.1, 2.19], "C2–Mo(s)": [2.35], "C4–Si(s)": [1.89], "C4–Mo(s)": [2.44]}, "own_bonds_Å": {"C1–C2": 1.42, "C2–H3": 1.1, "C2–C4": 1.42, "C4–H5": 1.1}, "bader_charge_e": -1.96, "bader_charges_e": {"C1": -1.17, "C2": -0.07, "H3": 0.05, "C4": -0.82, "H5": 0.04}, "work_function_eV": {"clean": 4.92, "with_it": 4.52}, "d_band_centre_of_the_bonded_atoms_when_clean_eV": -0.32, "largest_move_of_a_slab_atom_Å": 0.18, "wavenumbers_cm-1": "211 312 375 445 471 519 662 800 910 1071 1214 1245 1348 2977 2998", "poses_and_their_eV_above_it_on_the_structures_mesh": [["C to 2 Mo and 1 Si; C to 1 Mo; C to 1 Mo and 1 Si", 0.0], ["C to 1 Mo and 2 Si; C to 1 Mo; C to 2 Mo and 1 Si", 0.0], ["C to 2 Mo and 1 Si; C to 1 Si", 0.25], ["C to 1 Mo and 2 Si; C to 2 Mo", 0.44], ["C to 2 Mo; C to 2 Si", 0.7]], "structure_Å": "C1 0.00 0.00 0.28; C2 0.95 0.28 1.30; H3 1.13 -0.50 2.05; C4 1.86 1.37 1.31; H5 2.61 1.31 2.12; Si(s) -1.06 1.06 -0.84; Mo(s) 1.85 0.28 -0.87; Mo(s) -0.19 -1.71 -0.93; Si(s) 2.14 2.72 0.02"}, "run_times": ["a search for a fragment's poses with the learned potential PET-MAD (59 atoms): 246 s on 16 vCPUs (Intel Xeon).", "relaxations with a learned potential, and not DFT (59 atoms): 16 s on one shared H100.", "rev-vdW-DF2 relaxation of a slab, 6 runs (54 to 59 atoms): 20 to 110 s each on 16 vCPUs (AMD EPYC, Intel Xeon).", "rev-vdW-DF2 single point on a slab, with a search for lower electronic states, 4 runs (54 to 59 atoms): 14 to 196 s each on 16 vCPUs (AMD EPYC, Intel Xeon).", "r²SCAN+rVV10 single point on a slab, with a search for lower electronic states, 2 runs (54 to 59 atoms): 105 to 111 s each on 16 vCPUs (Intel Xeon).", "optB88-vdW single point on a slab, with a search for lower electronic states, 2 runs (54 to 59 atoms): 19 to 73 s each on 16 vCPUs (AMD EPYC, Intel Xeon).", "RPBE single point on a slab, with a search for lower electronic states, 2 runs (54 to 59 atoms): 16 to 31 s each on 16 vCPUs (AMD EPYC).", "rev-vdW-DF2 force constants of an adsorbate by finite differences in the DFT code (59 atoms): 217 s on 16 vCPUs (AMD EPYC)."]}